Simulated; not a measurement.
{"formula": "C13H10Br2N2O", "space_group": "C2/c", "property": "orbital make-up of the electronic states", "method": {"name": "r²SCAN+rVV10, with Löwdin's projections of the states", "program": "our DFT code", "known_error": "In our tests on 61 crystals, our DFT code and VASP agreed within 0.05 eV on a centre and 1 point on a share nine times in ten, but another choice of orbitals often changes a share by 10 to 60% of itself, and typically moves a centre by 0.1 eV, or by 0.3 for an early metal's d and 0.7 for a metal's p."}, "notes": ["Our DFT code projects the states on free atoms' orbitals, made orthogonal by Löwdin's method, and our own script averages over energy, so counts and shares are approximate.", "A shell's centre is the mean energy of the middle 80% of its filled states, over all its element's atoms, and its marks are the means around their 10% and 90% points. Its count includes its share of the bonds, so a formally empty shell has one too.", "Energies are from the valence-band top, and states are counted down to −12 eV. A shell may have gaps between its marks, so its centre is a mean and needn't be a level. Weight in a distant band can pull a mark far out, and the centre too.", "The shares of the highest filled and the lowest empty state are means over any states that are degenerate with them. Those within 0.3 eV can differ, since a flatter band nearby can outweigh that state.", "The rest of the states lies in shells that aren't named, such as most elements' outer s, or in no orbital, as between the atoms.", "These states are calculated without spin–orbit coupling, which would split Br 4p.", "The remaining notes are on the crystal's structure and ground state.", "In a crystal of molecules, the gap in r²SCAN+rVV10 was typically 35 to 45% narrower than by G₀W₀ in our tests."], "caution": "Some of these results are doubtful; see the notes after them.", "structure": {"cell": {"a": 27.844, "b": 4.593, "c": 9.556, "beta": 93.68}, "sites": [["C", "4e", 0, 0.1422, 0.25], ["C", "8f", 0.0679, 0.3248, 0.4972], ["C", "8f", 0.0742, 0.1042, 0.3998], ["C", "8f", 0.1073, 0.4401, 0.5747], ["C", "8f", 0.1203, -0.0045, 0.3834], ["C", "8f", 0.1529, 0.3294, 0.556], ["C", "8f", 0.1598, 0.1065, 0.4617], ["H", "8f", 0.0353, 0.2367, 0.8011], ["H", "8f", 0.0323, 0.4034, 0.5152], ["H", "8f", 0.1024, 0.3877, 0.15], ["H", "8f", 0.1253, 0.1775, 0.8088], ["H", "8f", 0.1954, 0.0211, 0.4483], ["O", "4e", 0, 0.4122, 0.25], ["N", "8f", 0.0349, 0.0188, 0.8209], ["Br", "8f", 0.2066, 0.4834, 0.6645]], "relaxed_in": "r²SCAN+rVV10", "starting_structure": "a measured one from the Crystallography Open Database"}, "values": {"filled_shells": {"C 2p": {"electrons_per_atom": 2.7, "centre_eV": -5.04, "lower_mark_eV": -9.8, "upper_mark_eV": -1.1}, "H 1s": {"electrons_per_atom": 0.7, "centre_eV": -6.41, "lower_mark_eV": -10.3, "upper_mark_eV": -3.5}, "O 2p": {"electrons_per_atom": 4.7, "centre_eV": -3.56, "lower_mark_eV": -7.5, "upper_mark_eV": -1.4}, "N 2p": {"electrons_per_atom": 3.8, "centre_eV": -5.91, "lower_mark_eV": -10.5, "upper_mark_eV": -0.9}, "Br 4p": {"electrons_per_atom": 5.0, "centre_eV": -2.44, "lower_mark_eV": -5.5, "upper_mark_eV": -1.0}}, "shares_within_0.3_eV_of_the_valence_band_top_percent": {"C 2p": 52, "N 2p": 30, "Br 4p": 15, "the rest": 2}, "shares_within_0.3_eV_of_the_conduction_band_bottom_percent": {"C 2p": 83, "O 2p": 3, "Br 4p": 2, "H 1s": 2, "N 2p": 1, "the rest": 9}, "shares_of_the_highest_filled_state_percent": {"C 2p": 54, "N 2p": 30, "Br 4p": 14, "the rest": 2}, "shares_of_the_lowest_empty_state_percent": {"C 2p": 82, "O 2p": 6, "Br 4p": 2, "N 2p": 1, "H 1s": 1, "the rest": 8}}, "ground_state": {"method": "r²SCAN+rVV10", "program": "our DFT code", "energy_above_hull_meV_per_atom": 281, "magnetic_order": "none"}, "notes_on_the_results": {"notes": ["What a shell has below the lowest energy that is counted, as in the 2s bands of N, O and F, is left out, so its count can be short. That limit may run through a band here, so the marks and centres of H 1s and N 2p may depend on it.", "The remaining notes are on the crystal's structure and ground state.", "Its volume ends 6% smaller than in the measured structure from which it began. The calculation leaves out thermal and zero-point expansion."]}, "run_times": {"this_property": ["Our DFT code, r²SCAN+rVV10 single point with density of states (56 atoms, 108 k-points, 864-point k-mesh for the density of states): 4.6 min on 16 vCPUs (Intel Xeon)."]}}